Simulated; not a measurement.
{"material": "bilayer CuF(OH)", "family": "bilayers of layered halides, oxides and other crystals", "design": {"layer": "CuF(OH)"}, "joint": "bilayer CuF(OH)", "method": "Two layers in vacuum, at 0 K, with their atoms and lattice relaxed in r²SCAN+rVV10 (PAW, 500 eV, and 700 eV for the lattice). They are also pressed up to 1.2 Å closer and relaxed again, and the lower minimum is kept. Stiffnesses are those between the layers' centres of mass, with each plane of atoms free to move as a whole, and that for shear is the mean of two directions. The parted layers keep the joint's lattice. Where a crystal has two unlike gaps that alternate, only one is calculated. What is given for one layer is the bottom one's, and the top one may differ. A gap under 0.05 eV is given as 0. None is given unless r²SCAN+rVV10's runs agree in each atom's moment and in the direct gap at the zone's centre, and HSE06 keeps the atoms' spins. No other stacking, magnetic order or charge-density wave is sought. The band gaps weren't checked against measurements.", "check_against_measurements": {"summary": "The gap was compared with those of 43 bulk crystals (Crystallography Open Database), 36 of them with halogens outermost. On the 40 that gave a value it was 0.02 Å too wide on average, and 0.11 Å off in a change between two of them, against 1.0 Å for predicting none. Only three had gaps under 2 Å, which came out about 0.16 Å too narrow, and without them the error is 0.09 Å against 0.46. All but one had at most 8 atoms in a layer's cell, as only half of the list does. The comparison leaves out hydroxides, which are unchecked, and five layers with pnictogens outermost that had been compared earlier, one of which was 1.1 Å wider than its bulk crystal. The stiffnesses were compared with 13 crystals' each, nearly all from a bulk crystal's elastic constants or vibrations, which needn't be a bilayer's. A change in the shear stiffness was off by a factor of 2.3, against 2.7 for predicting none, and one in the normal stiffness by a factor of 2.6, which is no better than predicting none. Without that same pnictogen the factors are 1.5 and 1.9. The work of separation is unchecked.", "properties": {"gap between the layers": {"bar": "met", "least_change_taken_as_resolved": "0.35 Å"}}, "failed": {"normal stiffness": "an error in a change of 0.96 in the logarithm, against a bar of 0.25 and 0.88 for predicting no change"}}, "caution": "Some of these results are doubtful; see the notes after them.", "start": "The layers began as they lie in a measured crystal, of space group 14 (the Crystallography Open Database's entry 8103809; Zeitschrift für Kristallographie 218, 351, 2003). Their gap began at 1.52 Å. Once relaxed, they were pressed 0.6 Å closer and relaxed again, which led to the same energy, within 0.002 J/m².", "spins": "The spins began parallel. In one layer as it began, parallel spins gave a lower energy than none, in r²SCAN+rVV10. The cell's moment is 8.00 μB.", "k_mesh": [10, 9], "values": {"normal_stiffness_GPa_per_nm": 393.5, "breathing_mode_per_cm": 103.0, "breathing_mode_share_of_rigid_motion": 0.94, "shear_stiffness_GPa_per_nm": 22.0, "shear_modes_per_cm": [24.6, 25.2], "gap_between_outermost_nuclei_angstrom": 1.012, "nearest_atoms": "H–F", "nearest_distance_angstrom": 1.56, "work_of_separation_J_per_m2": 0.961, "rigid_pull_angstrom_and_J_per_m2": [[-0.359, 0.7496], [-0.179, 0.1288], [0.001, 0.0], [0.181, 0.0667], [0.361, 0.2011], [0.541, 0.3472], [0.721, 0.481], [0.901, 0.5949], [1.081, 0.6887]], "one_layer_as_it_lies_in_the_joint": {"method": "HSE06 without spin–orbit coupling", "band_gap_eV": 4.4}, "bilayer": {"method": "HSE06 without spin–orbit coupling", "band_gap_eV": 4.26}}, "structure_before_relaxing": {"lattice_angstrom": [[5.301, 0.0, 0.0], [0.0, 6.376, 0.0], [0.0, 0.0, 22.68]], "symbols": ["Cu", "O", "Cu", "Cu", "F", "F", "F", "Cu", "H", "O", "O", "H", "O", "F", "H", "H", "Cu", "O", "Cu", "Cu", "F", "F", "F", "Cu", "H", "O", "O", "H", "O", "F", "H", "H"], "positions_angstrom": [[4.031, 5.595, 8.961], [4.799, 0.864, 8.17], [1.27, 0.781, 9.045], [1.381, 3.969, 8.961], [2.49, 5.634, 7.779], [5.14, 3.93, 7.779], [2.811, 0.742, 10.227], [3.92, 2.407, 9.045], [0.384, 5.541, 10.578], [0.502, 5.512, 9.836], [3.152, 4.052, 9.836], [4.917, 0.835, 7.428], [2.149, 2.324, 8.17], [0.161, 2.446, 10.227], [3.035, 4.023, 10.578], [2.266, 2.353, 7.428], [2.057, 5.595, 13.635], [2.825, 0.864, 12.844], [4.596, 0.781, 13.719], [4.708, 3.969, 13.635], [0.515, 5.634, 12.453], [3.166, 3.93, 12.453], [0.837, 0.742, 14.901], [1.946, 2.407, 13.719], [3.711, 5.541, 15.252], [3.829, 5.512, 14.51], [1.178, 4.052, 14.51], [2.942, 0.835, 12.102], [0.174, 2.324, 12.844], [3.487, 2.446, 14.901], [1.06, 4.023, 15.252], [0.292, 2.353, 12.102]], "layer": [0, 0, 0, 0, 0, 0, 0, 0, 0, 0, 0, 0, 0, 0, 0, 0, 1, 1, 1, 1, 1, 1, 1, 1, 1, 1, 1, 1, 1, 1, 1, 1]}, "structure": {"lattice_angstrom": [[5.2665, 0.0, 0.0], [0.0, 6.301, 0.0], [0.0, 0.0, 22.68]], "symbols": ["Cu", "O", "Cu", "Cu", "F", "F", "F", "Cu", "H", "O", "O", "H", "O", "F", "H", "H", "Cu", "O", "Cu", "Cu", "F", "F", "F", "Cu", "H", "O", "O", "H", "O", "F", "H", "H"], "positions_angstrom": [[4.043, 5.516, 8.948], [4.809, 0.877, 8.186], [1.316, 0.739, 9.073], [1.41, 3.935, 8.948], [2.53, 5.639, 7.812], [5.163, 3.812, 7.812], [2.826, 0.752, 10.288], [3.95, 2.411, 9.073], [0.531, 5.441, 10.833], [0.521, 5.443, 9.839], [3.154, 4.008, 9.839], [4.752, 0.901, 7.225], [2.176, 2.273, 8.186], [0.193, 2.398, 10.288], [3.164, 4.011, 10.833], [2.119, 2.249, 7.225], [1.988, 5.562, 13.606], [2.784, 0.858, 12.84], [4.528, 0.785, 13.731], [4.622, 3.89, 13.606], [0.479, 5.549, 12.391], [3.112, 3.903, 12.391], [0.775, 0.662, 14.867], [1.895, 2.366, 13.731], [3.819, 5.4, 15.454], [3.762, 5.424, 14.493], [1.129, 4.028, 14.493], [2.774, 0.86, 11.846], [0.151, 2.293, 12.84], [3.408, 2.489, 14.867], [1.186, 4.052, 15.454], [0.141, 2.29, 11.846]], "layer": [0, 0, 0, 0, 0, 0, 0, 0, 0, 0, 0, 0, 0, 0, 0, 0, 1, 1, 1, 1, 1, 1, 1, 1, 1, 1, 1, 1, 1, 1, 1, 1]}, "notes_on_the_results": {"warnings": ["The band gaps are those of this static order of the spins, and the bilayer's can depend strongly on the order between its layers. r²SCAN and HSE06 can give ordered moments, and with them a gap, to a crystal that is really a metal."]}, "run_times": ["r²SCAN+rVV10 single points, 2 runs (16 atoms): 19 to 44 s each on 16 vCPUs (AMD EPYC).", "r²SCAN+rVV10 relaxation of the lattice in the DFT code, 2 runs (32 atoms): 1,700 to 1,722 s each on 16 vCPUs (AMD EPYC).", "r²SCAN+rVV10 relaxation, 3 runs (16 to 32 atoms): 172 to 460 s each on 16 vCPUs (AMD EPYC).", "r²SCAN+rVV10 single points, 90 runs (32 atoms): 35 to 346 s each on 16 vCPUs (AMD EPYC, Intel Xeon).", "r²SCAN+rVV10 and HSE06 band edges (16 atoms): 63 s on 32 vCPUs (Intel Xeon).", "r²SCAN+rVV10 and HSE06 band edges (32 atoms): 73 s on 60 vCPUs (AMD EPYC)."]}